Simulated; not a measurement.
{"formula": "YPdCuGe2", "space_group": "I-4m2", "property": "plasma frequency and Fermi velocity", "method": {"name": "r²SCAN", "program": "The DFT code and BoltzTraP2 26.3.1", "known_error": "In our tests on 28 metals, its plasma frequencies missed the measured ones by 13% in the median and were mostly too high, most of all in the magnets Fe and FeSn, at 1.7 and 2.6 times the measured."}, "notes": ["BoltzTraP2 interpolated the bands from 210 irreducible k-points. The sums over the Fermi surface are at 300 K, without spin–orbit coupling. The plasma frequency is Drude's, unscreened. All electrons are taken to have one mean free path λ, which isn't calculated. Correlations that make electrons heavier are left out."], "values": {"plasma_frequency_eV": 5.5, "rms_fermi_velocity_1e5_m_per_s": 7.96, "resistivity_times_mean_free_path_1e-16_ohm_m2": 13.2, "lowest_plasma_frequency_eV": 4.88, "highest_plasma_frequency_eV": 6.56, "resistivity_times_mean_free_path_along_best_axis_1e-16_ohm_m2": 9.31, "resistivity_times_mean_free_path_along_worst_axis_1e-16_ohm_m2": 16.8}, "structure": {"cell": {"a": 4.108, "c": 10.349}, "sites": [["Y", "2a", 0, 0, 0], ["Pd", "2c", 0, 0.5, 0.25], ["Cu", "2d", 0, 0.5, 0.75], ["Ge", "4e", 0, 0, 0.3823]], "relaxed_in": "r²SCAN", "starting_structure": "a calculated one from the Open Quantum Materials Database"}, "ground_state": {"method": "r²SCAN", "program": "dft", "energy_above_hull_meV_per_atom": 0, "magnetic_order": "none"}, "notes_on_the_results": {"notes": ["The plasma frequency is 4.88 eV in the ab plane and 6.56 along c, with a root mean square of 5.50. On their own k-mesh, these sums have 0.32 states per eV and atom at the Fermi level.", "The resistivity times λ is 16.8 × 10⁻¹⁶ Ω m² in the ab plane and 9.31 along c, with a harmonic mean of 13.2."]}, "run_times": {"this_property": ["r²SCAN single point with band energies, 3 runs (5 atoms, 512 k-points): from 16 s (bands at 89 k-points) to 28 s (bands at 320 k-points) on 4 vCPUs (AMD EPYC), summing to 67 s.", "BoltzTraP2, band interpolation and Boltzmann transport, 2 runs (5 atoms, 3 bands): 8 s (89 irreducible k-points) and 9 s (210 irreducible k-points) on 4 vCPUs (AMD EPYC).", "Together these used 5.6 vCPU-minutes."]}}